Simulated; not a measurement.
{"formula": "HfNiC", "space_group": "P-62m", "property": "electric field gradients and quadrupole couplings", "method": {"name": "r²SCAN", "program": "our DFT code", "known_error": "In our tests on 74 crystals, 83 quadrupole couplings of various elements lay typically 10% from the measured ones, and within 25% four times in five, though small ones can be far off."}, "notes": ["The gradients are for atoms at rest. Vzz is the tensor's principal value of largest size. A coupling is the size of eQVzz/h, for the isotope's tabulated quadrupole moment Q (Stone, IAEA, INDC(NDS)-0833, 2021). A site's number counts its element's sites in the structure's order.", "Spin–orbit coupling is left out, which can move the gradients at and beside Hf. In our tests it moved some heavy elements' by next to nothing, and Bi's in Bi₂Se₃ by over half.", "The gradient at Ni is less sure than the known error says. In our repeats of gradients over 0.3 × 10²¹ V/m² that passed our other checks, our DFT code's and VASP's sizes differed by over a quarter at 17 of 48 sites of Ni and 12 of 44 of Ir, against 4% of all others."], "caution": "Some of these results are doubtful; see the notes after them.", "values": {"sites": {"Hf": {"Vzz_1e21_V_per_m2": 4.71, "asymmetry": 0.02, "Vzz_axis": "at right angles to c", "isotope": "177Hf", "quadrupole_coupling_size_MHz": 384, "highest_NQR_line_MHz": 82.3}, "Ni": {"Vzz_1e21_V_per_m2": 2.27, "asymmetry": 1.0, "isotope": "61Ni", "quadrupole_coupling_size_MHz": 8.89, "highest_NQR_line_MHz": 5.13}, "C1": {"Vzz_1e21_V_per_m2": 1.22, "asymmetry": 0.0}, "C2": {"Vzz_1e21_V_per_m2": -1.6, "asymmetry": 0.0}}}, "structure": {"cell": {"a": 5.928, "c": 3.287}, "sites": [["Hf", "3f", 0.4015, 0, 0], ["Ni", "3g", 0.748, 0, 0.5], ["C", "1a", 0, 0, 0], ["C", "2d", "1/3", "2/3", 0.5]], "relaxed_in": "r²SCAN", "starting_structure": "a guess, made by putting other elements into a known structure and scaling its cell"}, "ground_state": {"method": "r²SCAN", "program": "our DFT code", "energy_above_hull_meV_per_atom": 362, "magnetic_order": "none"}, "notes_on_the_results": {"notes": ["Among the atoms of Hf, Vzz lies along 3 different directions.", "At Ni, C1 and C2, a coarser mesh of k-points may change the gradient by up to a quarter, or by 0.04 × 10²¹ V/m² where it is small.", "Where the asymmetry is near 1, Vzz's sign and axis say little."]}, "run_times": {"this_property": ["Our DFT code, r²SCAN single point with electric field gradients (9 atoms, 4,900 k-points): 28 s on 16 vCPUs (AMD EPYC).", "Our DFT code, r²SCAN single point with electric field gradients (9 atoms, 2,299 k-points): 29 s on 4 vCPUs (AMD EPYC).", "Together these used 9.4 vCPU-minutes."]}}